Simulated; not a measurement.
{"formula": "MoGe2", "space_group": "Pnma", "property": "dilute substitutional solute", "of": {"solute": "P"}, "method": {"name": "r²SCAN supercell, relaxed in a fixed cell and corrected for its strain", "program": "dft", "known_error": "In pure non-magnetic metals, plain r²SCAN missed 22 measured heats of solution by 0.13 eV on average and up to 0.5, 32 changes of volume by 0.6 Å³ and up to 3.8, with transition metals' the worst, and 18 bindings with a vacancy by 0.07 eV and up to 0.2, and all three heats at saturation were 0.3 to 0.7 eV too high; no compound was checked."}, "notes": ["One atom of P took the place of one of Ge or Mo in a supercell of 48 atoms that repeats every 9.4 Å, and the atoms were relaxed in the fixed cell. Each of three unlike sites was calculated.", "An element's sites are numbered in the order in which the structure lists them."], "values": {"replaces": "Ge", "site": ["Ge", "4c", 0.1352, 0.25, 0.4597], "heat_of_solution_from_its_element_eV": -0.66, "chemical_potential_of_the_replaced_atom_for_that_heat_from_its_element_eV": -0.14, "heat_of_solution_at_saturation_eV": 0.46, "change_of_volume_Å3_per_solute_atom": -3.4}, "structure": {"cell": {"a": 6.349, "b": 3.462, "c": 8.575}, "sites": [["Mo", "4c", 0.2498, 0.25, 0.1711], ["Ge", "4c", 0.0632, 0.25, 0.8685], ["Ge", "4c", 0.1352, 0.25, 0.4597]], "relaxed_in": "r²SCAN", "starting_structure": "a measured one from the Crystallography Open Database"}, "ground_state": {"method": "r²SCAN", "program": "dft", "energy_above_hull_meV_per_atom": 0, "magnetic_order": "none"}, "notes_on_the_results": {"notes": ["Its heat of solution on Ge2 is −0.66 eV, counted from black P (space group Cmce; measured enthalpies usually start from red P or else from white P, which lies higher), so dissolving it gives off heat. That is for the growth of the host that favours the solute most, with a chemical potential, counted from the element at 0 K, of −0.14 eV for Ge, in equilibrium with solid Mo₃Ge from the Materials Project. The heat would be −0.44 eV on Ge1 and 3.53 eV on Mo, in the growth that favours each. So those differences needn't be site preferences. The P prefers the site of Ge2 to that of Mo by 4.46 eV where the host is grown poorest in Ge, and the site of Ge2 to that of Mo by 4.05 eV where it is poorest in Mo. At saturation the heat on Ge2 is 0.46 eV, with chemical potentials, counted from the elements at 0 K, of −0.99 eV for P and 0.00 eV for Ge, in equilibrium with elemental Ge and solid MoP from the Materials Project. The higher the heat at saturation, the less dissolves.", "With the P on Ge2, relaxing moves the nearest atoms: 4 Ge by under 0.01 Å; 4 Mo by 0.07 Å inwards. The P ends 0.04 Å off the site, and as nearest neighbours has 4 Ge at 2.51 to 2.73 Å and 4 Mo at 2.54 to 2.61 Å. By the cell's stress and the host's bulk modulus, each atom of P would shrink the crystal by 3.4 Å³, or 21% of a mean atom's volume. This state has no moments, and no run started with one on the solute.", "On Ge1 the P would change the volume by −2.8 Å³, and has 5 Mo at 2.60 to 2.80 Å and 5 Ge at 2.71 to 3.11 Å. On Mo it would change the volume by +9.0 Å³, ends 0.70 Å off the site, and has 6 Ge at 2.35 to 2.67 Å.", "No site between the atoms was calculated. Each cell was relaxed again after the P had been pushed 0.3 Å off its place, so that no symmetry could hold it. That gained no more than 0.02 eV. A lower form may still have been missed. Zero-point motion and the entropy of vibrations are left out."]}, "run_times": {"this_property": ["Choice of a supercell: 4 s on 16 vCPUs (Intel Xeon).", "r²SCAN single point (12 atoms, 864 k-points): 14 s on 16 vCPUs (AMD EPYC).", "r²SCAN single point, 8 runs: from 12 s (12 atoms, 864 k-points) to 2.6 min (48 atoms, 6×6×6 k-mesh) on 16 vCPUs (AMD EPYC), summing to 10 min.", "r²SCAN relaxation in a fixed cell, 9 runs (48 atoms, 3×3×3 k-mesh): from 34 s (4 steps) to 69 s (7 steps) on 16 vCPUs (AMD EPYC), summing to 7.5 min.", "Together these used 4.8 vCPU-hours.", "Its runs, timed or not, include those on the perfect crystal, but not any shared ones behind its elements' energies and its competing phases."]}}